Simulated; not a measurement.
{"formula": "Tb2Ru2O7", "space_group": "Fd-3m", "property": "effective masses", "method": {"name": "r²SCAN without spin–orbit coupling or phonons, as the bare bands' conductivity masses, averaged over each edge's carriers at 300 K", "program": "Our DFT code and BoltzTraP2 26.3.1", "known_error": "We have no test on magnets, whose masses depend strongly on the functional."}, "notes": ["The distance to the next band is the least at one k-point, among the states within 0.1 eV of the edge.", "The masses are averaged over magnetic domains.", "Real 4f levels, which are left out, can lie within the gap, and then take the place of a band edge.", "The moments are held in their order, which a real crystal may have lost at 300 K. Another order, even of nearly the same energy, can halve or double a heavy mass.", "The remaining notes are on the crystal's structure and ground state.", "Tb is calculated as trivalent, with its 4f electrons held in the core, so their moment and levels are left out. Its PAW file is pslibrary's, regenerated with an added f projector that was set by agreement with VASP.", "Tb's filled 4f level can really lie above the anions' bands, and narrow the gap greatly.", "r²SCAN can choose the wrong magnetic order, or give one to a crystal that really has none."], "caution": "Some of these results are doubtful; see the notes after them.", "values": {"electron_mass_mₑ": 1.3, "electron_density_of_states_mass_mₑ": 1.2, "effective_density_of_conduction_states_at_300_K_per_cm3": 3.3e+19, "distance_to_the_next_conduction_band_of_its_spin_eV": 0.25, "hole_mass_mₑ": 2.1, "hole_density_of_states_mass_mₑ": 2.0, "effective_density_of_valence_states_at_300_K_per_cm3": 7e+19, "distance_to_the_next_valence_band_of_its_spin_eV": 0.0}, "structure": {"origin_choice": 2, "cell": {"a": 10.173}, "sites": [["Tb", "16c", 0, 0, 0], ["Ru", "16d", 0.5, 0.5, 0.5], ["O", "8a", 0.125, 0.125, 0.125], ["O", "48f", 0.4143, 0.125, 0.125]], "relaxed_in": "r²SCAN", "starting_structure": "a calculated one from the Materials Project"}, "ground_state": {"method": "r²SCAN", "program": "our DFT code", "energy_above_hull_meV_per_atom": 0, "magnetic_order_without_4f_moments": "antiferromagnetic", "kind_of_order_is_decided_in_this_method": false}, "notes_on_the_results": {"notes": ["The gap of these bands, 0.13 eV, is well under HSE06's, 1.57, but HSE06 can overstate the gaps of such compounds, so either may be the nearer.", "The real crystal may be a metal, without these band edges.", "The magnetic cell is twice as large as the crystal's primitive cell. That folds the bands, so the next band can be the same one, brought from another wavevector.", "The remaining notes are on the crystal's structure and ground state.", "The magnetic order is undecided, since the states that were compared may fill their orbitals differently.", "In its magnetic order, a distortion shifts atoms by up to 0.02 Å, which is averaged out in the structure that is given.", "Without a U, the gap in r²SCAN of a compound with moments on an open d shell can be several times too narrow.", "The ground state leaves out spin–orbit coupling, which is strong on Ru, and can change or remove the moments, and with them the order and any gap."]}, "run_times": {"this_property": ["Our DFT code, r²SCAN single point with band energies, 5 runs (44 atoms, 72 k-points, spin-polarised): from 63 s (bands at 18 k-points) to 7.9 min (bands at 320 k-points) on 16 vCPUs (AMD EPYC), summing to 21 min.", "BoltzTraP2, band interpolation and Boltzmann transport (44 atoms, 14 bands, 168 irreducible k-points): 3 s on 4 vCPUs (Intel Xeon).", "Together these used 5.6 vCPU-hours."]}}